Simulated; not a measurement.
{"property": "capture of carriers at a defect's level", "host": "α-Al₂O₃", "formula": "Al2O3", "space_group": "R-3c", "defect": "C on a site of Al next to Hf on a site of Al", "symbol": "C_Al–Hf_Al", "level": "(-2/-3)", "method": "Every value is calculated by DFT, and not measured, in our plane-wave PAW DFT code. Each is under its method's name: the screened hybrid HSE06; DD-r²SCAN, which is r²SCAN with a share of 1/ε∞ = 0.322 of unscreened exact exchange; the middle-range hybrid HISS; or plain r²SCAN, whose gap is too narrow. The cell has 190 sites, on r²SCAN's lattice, with one mean-value k-point and smooth cutoffs centred on 510 eV (HSE06 and HISS) and 540 eV (DD-r²SCAN and r²SCAN). Each charge's start came from a search of many sites, shapes and spins in r²SCAN and HSE06, on an earlier build. HSE06 relaxed those starts. To find two states that a downhill path joins, one charge's structure is then given the other charge and relaxed. Each method relaxed both states at those spins, and followed each along the line through the minima, with closed shells kept unpolarised. Lower electronic states were searched for at both minima's structures, and not at the other points. The points take a looser SCF tolerance than the default, which moved a test's energy by under 0.2 meV. Where the carrier leaves its orbital on the defect, the difference of the two curves is extended as a straight line. Levels have Kumagai and Oba's correction (Phys. Rev. B 89, 195205), and count from that method's own band edges. The ions beyond the cell are added, as a second vibration that a point charge displaces, to the relaxation energies, Huang–Rhys factors, light, barriers and cross-sections. Cross-sections follow Alkauskas, Yan and Van de Walle (Phys. Rev. B 90, 075202), on each method's anharmonic curves. All take HSE06's electron–phonon coupling with the bands within 26 meV of the edge, uncorrected for the cell's charge, and a point charge's Sommerfeld factor at HSE06's harmonic mean mass. That analysis is by our own code. There is no spin–orbit coupling, dispersion term, vibrational entropy or narrowing of the gap by vibrations.", "lab_check": {"result": "This kind missed most of the marks that were set before it was compared with measurements. Only its levels passed. The figures are HSE06's, mostly for Si, Ge and GaN, and no gate oxide or silicon nitride was checked.", "levels": "Passed in HSE06 and DD-r²SCAN, and missed in the other two. 55 of 57 were found, and missed by 0.13 eV on average (10% of the gap), and by up to 0.67. DD-r²SCAN's missed by 0.13, HISS's by 0.18 and r²SCAN's by 0.28. Differences within a host missed by 0.14 eV, which is 90% of their mean size, though those over 0.2 eV had the right sign in 93% of pairs. The only three in oxides (Ga₂O₃ and ZnO) were all about 0.4 eV too shallow (34 to 71% of their depth). HSE06's gaps of GaN and AlN are 8% too narrow, and the other hybrids' 5 to 16% too wide. Oxides' gaps may be further off.", "relaxation_energies": "Missed. 20 were too large by 0.17 eV on average (53% of the measured mean), as an offset and not a factor, and the other hybrids' were larger still. In GaN about 0.07 eV of that comes from how the measured ones are defined. Changes within a host were good to 28%, and those over 0.1 eV had the right sign in 96% of pairs. Ten phonon energies were 37% too low, largely as they leave out the ions beyond the cell.", "light": "Missed. All 16 energies were too low, by 0.45 eV on average (17%; DD-r²SCAN's missed by 12% and HISS's by 11%) and by up to 1.3 in ZnO, though changes over 0.2 eV within a host all had the right sign. Ten widths in GaN were within 11% on average, but their order was unreliable.", "cross_sections": "Missed badly. 30 of 44 got a value. The 16 that release under three times their relaxation energy were off by a median factor of 10, and by up to 10⁵. The other 14 were off by a median factor of about 6,000, and by up to 10¹⁰ or more, nearly all too low, as were all 7 at attractive centres.", "barriers": "Missed. The cross-sections' own had a value for only 11, which missed by 0.02 eV on average, or as much as their size. Of the 16 classical barriers on the curves, 8 were under 0.1 eV, and the rest were 0.12 to 2.3 eV. So a high barrier or a small cross-section here doesn't show that the real capture is slow."}, "known_error": "A random sample, of 69 levels of 25 defects, was repeated in HSE06 in a cell about twice as large, at one k-point. In gaps over 2 eV the levels moved by 0.3% of the gap on average, the relaxation energies by 1.5% of their mean and the barriers by 5% of theirs. In narrower gaps those were 1.3%, 7% and 27%, the last mostly in a few cases. Cross-sections typically moved under twofold, but at worst by over 10⁵ (in Ge). By the later, fuller set of those repeats, about one in nine distances between the minima, and one in seven Huang–Rhys factors, moved by 10% or more. Searching 26 crossings in all coordinates changed their barriers by about 20% of their mean, and lowered 5 by over 0.1 eV. In a small cell, VASP's HSE06 repeated 172 sums of the two relaxation energies to 0.3% of their mean in the wider gaps, and to 0.5% in the narrower. In one more it ended in another electronic state, and was 55% higher. A barrier that rests on an extended curve is rough. Searching 61 defects again, with three times the random moves, found a lower state at 7 of their 183 stable charges (4%).", "definitions": "Q is the mass-weighted distance along the straight line from the higher charge's minimum (x = 0) to the lower's (x = 1). A charge's relaxation energy is its energy at the other's structure above its own minimum. Its phonon energy is from the cell's curvature along Q about that minimum, and its Huang–Rhys factor counts the phonons in its relaxation. A barrier on the curves is the least classical energy at which the two states meet, with the carrier at its band's edge. Tunnelling or a crossing off the line can make a real activation energy far lower, and a repulsive centre's field adds to it. Marcus's is (released − λ)²/4λ, for the mean relaxation energy λ, where the two are within twofold. A capture is inverted if it releases more than the final charge's relaxation energy. Light's energies are vertical ones, between the level and that band's edge. They're given where they lie in the gap and both charges keep the carrier on the defect, and don't show that it glows. A width is at half height, for a Gaussian. It takes one vibration along the line for all those in the cell, and so is narrower than they would give wherever soft and stiff ones both take part. A cross-section is for direct capture by many phonons alone, into one final structure, and is the coefficient over √(3kT/m), with the density-of-states mass. It leaves out capture through excited or hydrogen-like states, other vibrations, Auger capture and light, so a real one can be far larger. The carrier is taken to be in its band, though many oxides trap holes by themselves. A host's atom between the sites, with an empty site beside it, has sometimes just swung aside by about 1 Å, with its bonds whole. A small v is a vacancy.", "notes_with_values_in_HSE06_unless_they_name_another_method": ["Some of these results are doubtful; see the notes after them."], "band_gap_eV": {"HSE06": 8.11, "DD-r²SCAN": 10.15, "HISS": 9.45, "r²SCAN": 7.15}, "level_above_valence_band_eV": {"HSE06": 6.3, "DD-r²SCAN": 7.34, "HISS": 7.0, "r²SCAN": 5.42}, "distance_between_the_minima_u½Å": {"HSE06": 1.87, "DD-r²SCAN": 1.85, "HISS": 1.84, "r²SCAN": 1.89}, "longest_move_of_an_atom_Å": {"HSE06": 0.16, "DD-r²SCAN": 0.16, "HISS": 0.16, "r²SCAN": 0.17}, "part_of_each_relaxation_energy_from_ions_beyond_the_cell_eV": 0.39, "states": [{"charge": -2, "net_spin_μB": 0, "structure_in_HSE06": "One C lies 0.85 Å from a 4-fold site of O, with 1 O at 1.28 Å, 1 Al at 1.98 Å and 1 Hf at 2.41 Å. One Hf lies 0.54 Å from a 6-fold site of Al, with 7 O at 1.90 to 2.85 Å and 1 C at 2.41 Å. A 6-fold site of Al is empty, 1.31 Å from the C and 2.27 Å from the Hf. Those two atoms are 2.41 Å apart. Of the host's other atoms, these have drawn apart: O–Al from 1.97 to 2.59 Å.", "relaxation_energy_eV": {"HSE06": 1.48, "DD-r²SCAN": 1.55, "HISS": 1.55, "r²SCAN": 1.44}, "phonon_energy_meV": {"HSE06": 49, "DD-r²SCAN": 52, "HISS": 52, "r²SCAN": 48}, "Huang_Rhys_factor": {"HSE06": 26.0, "DD-r²SCAN": 26.0, "HISS": 26.0, "r²SCAN": 25.0}}, {"charge": -3, "net_spin_μB": 1, "structure_in_HSE06": "One C lies 0.90 Å from a 4-fold site of O, with 1 O at 1.39 Å, 1 Al at 1.95 Å and 1 Hf at 2.26 Å. One Hf lies 0.60 Å from a 6-fold site of Al, with 6 O at 1.91 to 2.48 Å and 1 C at 2.26 Å. A 6-fold site of Al is empty, 1.41 Å from the C and 2.22 Å from the Hf. Those two atoms are 2.26 Å apart. Of the host's other atoms, these have drawn apart: O–Al from 1.97 to 2.59 Å.", "relaxation_energy_eV": {"HSE06": 1.42, "DD-r²SCAN": 1.48, "HISS": 1.49, "r²SCAN": 1.39}, "phonon_energy_meV": {"HSE06": 51, "DD-r²SCAN": 53, "HISS": 54, "r²SCAN": 50}, "Huang_Rhys_factor": {"HSE06": 24.0, "DD-r²SCAN": 24.0, "HISS": 24.0, "r²SCAN": 23.0}}], "electron_capture": {"reaction": "C_Al–Hf_Al(-2) + e⁻ → C_Al–Hf_Al(-3)", "centre": "repulsive", "energy_released_eV": {"HSE06": 1.81, "DD-r²SCAN": 2.81, "HISS": 2.45, "r²SCAN": 1.73}, "barrier_on_the_curves_eV": {"HSE06": 0.03, "r²SCAN": 0.02}, "Marcus's_barrier_eV": {"HSE06": 0.02, "DD-r²SCAN": 0.28, "HISS": 0.14, "r²SCAN": 0.02}, "emitted_light_eV": {"HSE06": 0.39, "DD-r²SCAN": 1.33, "HISS": 0.96, "r²SCAN": 0.35}, "its_width_at_0_K_eV": {"DD-r²SCAN": 0.72, "HISS": 0.73}, "absorbed_light_that_frees_the_carrier_eV": {"HSE06": 3.3, "DD-r²SCAN": 4.36, "HISS": 3.99, "r²SCAN": 3.17}, "doubts_on_the_cross_section": "With the coupling at C_Al–Hf_Al(-2) instead, HSE06 gives 9.2e-22 cm².", "direct_multiphonon_cross_section_at_300_K_cm²": {"HSE06": 2.6e-19, "DD-r²SCAN": 8.8e-22, "HISS": 1.5e-20, "r²SCAN": 2.9e-19}, "its_range_among_the_hybrids_in_decades": 2.5, "in_HSE06": {"coupling_eV_per_u½Å": 0.023, "coupling_taken_at": "C_Al–Hf_Al(-3)", "Sommerfeld_factor_at_300_K": 0.00023, "coefficient_at_300_K_cm³_per_s": 4.8e-12, "cross_section_cm²": {"150 K": 1.9e-20, "450 K": 8.7e-19}, "its_activation_energy_near_300_K_eV": 0.09}}, "hole_capture": {"reaction": "C_Al–Hf_Al(-3) + h⁺ → C_Al–Hf_Al(-2)", "centre": "attractive", "energy_released_eV": {"HSE06": 6.3, "DD-r²SCAN": 7.34, "HISS": 7.0, "r²SCAN": 5.42}, "barrier_on_the_curves_eV": {"HSE06": "over 2.5", "DD-r²SCAN": "over 2.5", "HISS": "over 2.5", "r²SCAN": "over 2.5"}, "Marcus's_barrier_eV": {"HSE06": "over 2.5", "DD-r²SCAN": "over 2.5", "HISS": "over 2.5", "r²SCAN": "over 2.5"}, "emitted_light_eV": {"HSE06": 4.82, "DD-r²SCAN": 5.79, "HISS": 5.45, "r²SCAN": 3.98}, "its_width_at_0_K_eV": {"HSE06": 0.74, "DD-r²SCAN": 0.77, "HISS": 0.77, "r²SCAN": 0.73}, "absorbed_light_that_frees_the_carrier_eV": {"HSE06": 7.72, "DD-r²SCAN": 8.82, "HISS": 8.49, "r²SCAN": 6.8}, "doubts_on_the_cross_section": "In HSE06 the capture releases over three times its relaxation energy, where one vibration gives far too little, and other routes usually take over. An attractive centre often captures much faster through its hydrogen-like states.", "direct_multiphonon_cross_section_at_300_K_cm²": {"HSE06": "under 1e-24", "DD-r²SCAN": "under 1e-24", "HISS": "under 1e-24", "r²SCAN": "under 1e-24"}, "in_HSE06": {"coupling_eV_per_u½Å": 0.13, "coupling_taken_at": "C_Al–Hf_Al(-2)", "Sommerfeld_factor_at_300_K": 46.0}}, "agreement_between_methods": {"the_level_lies": {"in the gap's upper half": "HSE06, DD-r²SCAN, HISS and r²SCAN"}, "the_lower_barrier_on_the_curves_is": {"the electron's": "HSE06, DD-r²SCAN, HISS and r²SCAN"}, "the_electron's_capture_is": {"inverted": "HSE06, DD-r²SCAN, HISS and r²SCAN"}, "the_hole's_capture_is": {"inverted": "HSE06, DD-r²SCAN, HISS and r²SCAN"}, "range_of_λ_among_the_hybrids_as_percent_of_its_mean": 4}, "atoms_in_HSE06": {"orbital_that_takes_the_carrier": "By Löwdin's projections at x = 0.5 and one k-point, which can make like atoms differ, it has 64% on C1 (mostly p), 12% on O1 (mostly p) and 9% on Hf1 (mostly d), and 0% on the half of the atoms that is furthest from the defect.", "bonds_and_near_distances_that_change_most_Å_from_-2_to_-3": ["Al2–C1 2.509 → 2.314", "C1–Hf1 2.407 → 2.258", "O1–C1 1.283 → 1.389", "O7–Hf1 2.139 → 2.217", "O11–Al2 1.811 → 1.884", "O10–Al3 1.920 → 1.849"], "columns": "atom | place at x = 0, in Å from the defect's middle | move to x = 1, in Å | moments at x = 0 and 1, in μB | Bader charges likewise", "nearest_atoms": ["C1 | 0.82 -0.61 0.23 | 0.09 0.13 -0.04 | 0.00 0.54 | -0.04 -0.67", "Hf1 | -0.35 1.42 -0.33 | 0.06 -0.04 0.03 | 0.00 0.08 | 2.65 2.58", "O1 | 1.14 -0.74 1.47 | -0.10 -0.04 0.08 | 0.00 0.13 | -1.50 -1.52", "O2 | 0.33 0.53 -1.86 | -0.03 0.02 -0.05 | 0.00 0.01 | -1.55 -1.56", "O3 | -1.28 0.73 1.25 | -0.01 0.02 0.01 | 0.00 0.01 | -1.56 -1.56", "Al1 | 1.70 -2.16 -0.62 | -0.01 0.09 0.02 | 0.00 0.03 | 2.54 2.54", "O4 | -1.47 -2.27 0.98 | -0.03 -0.01 0.01 | 0.00 0.01 | -1.70 -1.70", "O5 | -1.92 -0.73 -1.35 | -0.02 -0.02 -0.02 | 0.00 0.01 | -1.70 -1.70", "O6 | 1.09 2.01 1.07 | -0.01 0.07 0.05 | 0.00 0.02 | -1.63 -1.64", "O7 | -2.19 2.02 -1.24 | 0.00 0.00 0.00 | 0.00 0.00 | -1.65 -1.67", "O8 | 0.52 3.30 -1.23 | 0.01 0.01 0.00 | 0.00 0.00 | -1.66 -1.67", "O9 | 0.26 -2.23 -1.59 | 0.01 0.00 0.00 | 0.00 0.02 | -1.71 -1.71", "Al2 | 1.99 0.74 2.00 | -0.04 -0.05 -0.10 | 0.00 0.04 | 2.58 2.58", "O10 | 2.87 -0.81 -1.31 | 0.07 -0.02 -0.07 | 0.00 0.02 | -1.72 -1.74", "O11 | 2.72 1.89 3.19 | -0.02 -0.03 -0.02 | 0.00 0.00 | -1.73 -1.73", "Al3 | 4.32 -0.84 -2.57 | 0.01 0.00 -0.03 | 0.00 0.00 | 2.58 2.58"]}, "curves_in_HSE06": {"columns": "x | Q in u½Å | the cell's energy in eV above its own minimum, of C_Al–Hf_Al(-2) | of C_Al–Hf_Al(-3). Brackets mark a point that the curve leaves out, as one charge's electrons are changing their state there or before it, and a dash one that wasn't obtained.", "points": ["-1.70 | -3.19 | 2.600 | –", "-1.23 | -2.30 | 1.388 | (4.291)", "-0.78 | -1.47 | 0.586 | 2.983", "-0.37 | -0.68 | 0.132 | 1.837", "0.00 | 0.00 | 0.000 | 1.025", "0.25 | 0.47 | 0.065 | 0.590", "0.50 | 0.94 | 0.265 | 0.268", "0.75 | 1.41 | 0.606 | 0.068", "1.00 | 1.87 | 1.089 | 0.000", "1.36 | 2.55 | 2.035 | 0.146", "1.73 | 3.24 | 3.296 | 0.605", "2.10 | 3.94 | 4.865 | 1.402", "2.50 | 4.67 | 6.779 | 2.600"]}, "host_crystal": {"primitive_cell_Å": ["-4.7596 0.0000 0.0000", "2.3798 -4.1219 0.0000", "-2.3798 1.3740 4.3321"], "supercell_matrix": [[-2, -3, -1], [0, 2, -1], [3, 0, -1]], "nearest_image_Å": 12.7, "means_over_directions_in_r²SCAN": {"optical_permittivity": 3.1, "static_permittivity": 10.1, "mean_longitudinal_optical_phonon_meV": 108}, "masses_of_one_band_and_valley_in_HSE06": {"electron": {"density_of_states": 0.38, "harmonic_mean": 0.38}, "hole": {"density_of_states": 2.1, "harmonic_mean": 0.9}}}, "notes_on_the_results": {"notes_with_values_in_HSE06_unless_they_name_another_method": ["The search for starts, in HSE06 or r²SCAN, met a state well under its own lowest C_Al–Hf_Al(-2), at this charge or another, in which the host had rearranged further or another defect had formed. That state wasn't taken as a start.", "At its own structure C_Al–Hf_Al(-2) has a lower electronic state than the one whose values are given: by 0.02 eV in DD-r²SCAN (net spin 0 μB).", "At the other charge's structure C_Al–Hf_Al(-2) has a lower electronic state than the one whose values are given: by 0.06 eV in DD-r²SCAN (net spin 0 μB).", "This C_Al–Hf_Al(-3) lies 0.15 eV above the lowest that was found at that charge, and so is metastable. The level between the two charges' lowest states is at 6.15 eV from the valence band's edge.", "The search for starts, in HSE06 or r²SCAN, met a state well under its own lowest C_Al–Hf_Al(-3), at this charge or another, in which the host had rearranged further or another defect had formed. That state wasn't taken as a start."]}, "run_times": ["HSE06 relaxation and search for lower electronic states in our DFT code, 4 runs (190 atoms): 26 to 139 s each on one H100.", "HSE06 in our DFT code: both charges' relaxations, the points of both curves, and the searches for lower electronic states (190 atoms): 195 s on one H100.", "HSE06 relaxation of the perfect supercell, and band edges in the primitive cell, in our DFT code (190 atoms): 22 s on one H200.", "HSE06 electron–phonon couplings with the band edges in our DFT code (190 atoms): 104 s on one H100.", "DD-r²SCAN in our DFT code: both charges' relaxations, the points of both curves, and the searches for lower electronic states (190 atoms): 464 s on one H100.", "DD-r²SCAN relaxation of the perfect supercell, and band edges in the primitive cell, in our DFT code (190 atoms): 14 s on one H200.", "HISS in our DFT code: both charges' relaxations, the points of both curves, and the searches for lower electronic states (190 atoms): 270 s on one H100.", "HISS relaxation of the perfect supercell, and band edges in the primitive cell, in our DFT code (190 atoms): 28 s on one H200.", "r²SCAN in our DFT code: both charges' relaxations, the points of both curves, and the searches for lower electronic states (190 atoms): 1,216 s on 32 vCPUs (AMD EPYC 9755).", "r²SCAN relaxation of the perfect supercell, and band edges in the primitive cell, in our DFT code (190 atoms): 12 s on 32 vCPUs (AMD EPYC)."]}